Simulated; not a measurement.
{"formula": "MgSO4", "space_group": "I-4", "property": "effective masses", "method": {"name": "r²SCAN without spin–orbit coupling or phonons, as the bare bands' conductivity masses, averaged over each edge's carriers at 300 K", "program": "The DFT code and BoltzTraP2 26.3.1", "known_error": "We have no test on bands as narrow as its holes', whose masses depend strongly on the functional, and whose real carriers often hop as small polarons, while in our tests the electrons' masses of 12 semiconductors were 8% off HSE06's."}, "notes": ["A carrier's mass is the harmonic mean over directions.", "The distance to the next band is the least at one k-point, among the states within 0.1 eV of the edge.", "The remaining notes are on the crystal's structure and ground state.", "The gap in r²SCAN is typically 20 to 30% too narrow, by our tests."], "structure": {"cell": {"a": 5.188, "c": 7.592}, "sites": [["Mg", "2a", 0, 0, 0], ["S", "2c", 0, 0.5, 0.25], ["O", "8g", 0.1072, 0.2931, 0.1392]], "relaxed_in": "r²SCAN", "starting_structure": "a calculated one from the Open Quantum Materials Database"}, "values": {"electron_mass_mₑ": 0.6, "electron_density_of_states_mass_mₑ": 0.6, "effective_density_of_conduction_states_at_300_K_per_cm3": 1.2e+19, "conduction_bottom_at": "Γ", "distance_to_the_next_conduction_band_eV": 3.05, "hole_mass_mₑ": 26, "hole_masses_by_direction_mₑ": {"in the ab plane": 24, "along c": 32}, "hole_density_of_states_mass_mₑ": 28, "effective_density_of_valence_states_at_300_K_per_cm3": 3.7e+21, "valence_top_at": "Γ", "distance_to_the_next_valence_band_eV": 0.0}, "ground_state": {"method": "r²SCAN", "program": "dft", "energy_above_hull_meV_per_atom": 63, "magnetic_order": "none"}, "notes_on_the_results": {"notes": ["Two bands meet at the valence top, to within 5 meV.", "The remaining notes are on the crystal's structure and ground state.", "The crystal lies 63 meV per atom above another structure of this formula, a measured one (COD 2300128) in space group Cmcm."]}, "run_times": {"this_property": ["r²SCAN single point with band energies, 5 runs (6 atoms, 108 k-points): from 9 s (bands at 75 k-points) to 23 s (bands at 320 k-points) on 4 vCPUs (Intel Xeon), summing to 76 s.", "BoltzTraP2, band interpolation and Boltzmann transport (6 atoms, 4 bands, 219 irreducible k-points): 8 s on 4 vCPUs (Intel Xeon).", "Together these used 5.6 vCPU-minutes."]}}